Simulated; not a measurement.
{"formula": "MgCr2Te4", "space_group": "Fd-3m", "property": "Bader charges", "method": {"name": "r²SCAN+rVV10, with Bader's analysis of the density", "program": "our DFT code", "known_error": "In our tests on over 100 crystals, our DFT code's and VASP's mean charges of an element differed by 0.01 e in the median, and by about 0.3 e at most, in perchlorates, where our DFT code's match a calculation with all the electrons."}, "notes": ["A Bader charge is not an oxidation state: in a salt it's usually smaller, and in an alloy it also counts how the atoms share the space.", "Our own script averages the atoms' charges, and gives any maximum of the density on a bond between two like atoms of a non-metal or metalloid to those atoms.", "The values leave out spin–orbit coupling.", "The remaining notes are on the crystal's structure and ground state.", "Without a U, the gap in r²SCAN+rVV10 of a compound with moments on an open d shell can be several times too narrow.", "With spin–orbit coupling a gap in r²SCAN+rVV10 is usually too narrow, so it needn't be nearer the real one than the gap without.", "r²SCAN+rVV10 can choose the wrong magnetic order, or give one to a crystal that really has none."], "values": {"mean_charges_e": {"Mg": 1.59, "Cr": 1.06, "Te": -0.93}, "mean_basin_volumes_Å3": {"Mg": 7.6, "Cr": 12.4, "Te": 40.3}}, "structure": {"origin_choice": 2, "cell": {"a": 11.572}, "sites": [["Mg", "8a", 0.125, 0.125, 0.125], ["Cr", "16d", 0.5, 0.5, 0.5], ["Te", "32e", 0.2626, 0.2626, 0.2626]], "relaxed_in": "r²SCAN+rVV10", "starting_structure": "a calculated one, made by putting other elements into a structure from the Materials Project or the Crystallography Open Database and relaxing it with the learned potential PET-OMat"}, "ground_state": {"method": "r²SCAN+rVV10", "program": "our DFT code", "energy_above_hull_meV_per_atom": 16, "magnetic_order": "ferromagnetic"}, "run_times": {"this_property": ["Our DFT code, r²SCAN+rVV10 single point with Bader charges (14 atoms, 128 k-points, spin-polarised): 77 s on 4 vCPUs (AMD EPYC)."]}}